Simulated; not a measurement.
{"formula": "P4O7S", "space_group": "P-1", "property": "refractive index and optical absorption", "method": {"name": "r²SCAN+rVV10 by independent particles, moved to HSE06's gap, without excitons, local fields, phonons or spin–orbit coupling", "program": "dft", "known_error": "In our tests on three crystals of molecules or rare-gas atoms the refractive index was 6 to 9% too high, partly because their relaxed cells are denser than the measured ones."}, "notes": ["Local fields, which are strong in a molecule or a molecular ion, would lower the index most along its bonds, and can halve the birefringence.", "The onsets rest on HSE06's gap, which is too narrow in such crystals, and leave out excitons, which lower a real edge and so take back much of that error, or reverse it. In our two tests, that gap lay 0.3 and 0.4 eV above the measured edge of absorption.", "Coordinates of k are in the reciprocal axes of the conventional cell.", "The remaining notes are on the crystal's structure and ground state.", "In a crystal of molecules, the gap in r²SCAN+rVV10 was typically 35 to 45% narrower than by G₀W₀ in our tests."], "structure": {"cell": {"a": 6.654, "b": 7.1, "c": 7.942, "alpha": 92.94, "beta": 104.65, "gamma": 94.32}, "sites": [["P", "2i", 0.132, 0.2692, 0.2765], ["P", "2i", 0.2063, 0.0244, 0.8504], ["P", "2i", 0.2387, 0.7493, 0.5907], ["P", "2i", 0.2765, 0.6424, 0.9452], ["O", "2i", -0.0078, 0.7093, 0.5639], ["O", "2i", 0.034, 0.0455, 0.2027], ["O", "2i", 0.0219, 0.6189, 0.8708], ["O", "2i", 0.256, 0.2229, 0.9113], ["O", "2i", 0.2795, 0.9657, 0.6788], ["O", "2i", 0.3078, 0.8798, 0.9844], ["O", "2i", 0.337, 0.6325, 0.7531], ["S", "2i", 0.3409, 0.7116, 0.3925]], "relaxed_in": "r²SCAN+rVV10", "starting_structure": "a calculated one from the Materials Project"}, "values": {"refractive_index_at_long_wavelengths": 1.77, "electronic_permittivity": 3.14, "refractive_index_at_589_nm": 1.8, "refractive_index_at_589_nm_by_polarisation": {"at 42° from a": 1.71, "at 31° from b": 1.78, "at 25° from c": 1.91}, "birefringence_at_long_wavelengths": 0.184, "birefringence_at_589_nm": 0.205, "abbe_number": 35, "onset_of_direct_absorption_at_1_per_μm_eV": 5.36, "onset_above_band_gap_eV": 0.2, "onset_of_direct_absorption_at_10_per_μm_eV": 5.45, "direct_absorption_at_589_nm_per_μm": 0, "efficiency_of_an_ideal_solar_cell_0.5_μm_thick_by_direct_absorption_percent": 0.0}, "ground_state": {"method": "r²SCAN+rVV10", "program": "dft", "energy_above_hull_meV_per_atom": 80, "magnetic_order": "none"}, "notes_on_the_results": {"notes": ["Every transition is moved up by 0.88 eV, which makes the least direct gap 5.31 eV, as in HSE06. The band gap in HSE06 is 5.16 eV, and without phonons nothing is absorbed between the two.", "The transition across r²SCAN+rVV10's least direct gap, at the zone-boundary point k = (0.5, 0, −0.5), is forbidden or nearly so: its Kane energy 2|p|²/m is under 0.01 eV. The first transition at that point whose mean Kane energy is 1 eV or more lies 0.08 eV higher.", "Some polarisation reaches 1 per μm at 5.34 eV, and at 5.44 eV all of them do, a spread of 0.10 eV. The first polarisation lies at 42° from a and the last at 36° from b, 88° apart.", "Up to 12 eV, the mean ε₂, smoothed by 0.1 eV, has peaks of 3.2 at 5.9 eV and 3.3 at 8.1 eV."]}, "run_times": {"this_property": ["HSE06 single point with band energies (24 atoms, 18 k-points, bands at 7 k-points): 23 s on 16 vCPUs (AMD EPYC).", "r²SCAN+rVV10 single point with independent-particle optics (24 atoms, 48 k-points, 24-point k-mesh for the optics, 144 bands, k·p interpolation between the k-points): 16 s on 16 vCPUs (AMD EPYC).", "r²SCAN+rVV10 single point with independent-particle optics (24 atoms, 48 k-points, 1 k-point for the optics, 43 empty bands): 21 s on 16 vCPUs (AMD EPYC).", "Together these used 16 vCPU-minutes."]}}